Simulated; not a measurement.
{"material": "R-3 Pd₂₀Te₇(10-11) on Pm-3m YPt₃(111)", "family": "joints between two conductors", "design": {"substrate": "YPt3", "film": "Pd20Te7", "fit": 1}, "method": "One abrupt interface between two stoichiometric slabs in vacuum, at 0 K, with the film strained to the substrate. Indices are on the axes of each space group's standard setting. Each crystal was relaxed beforehand in r²SCAN+rVV10 in VASP. The learned potential PET-MAD ranked its faces and endings, and with D3 chose the arrangement, and but for magnetic metals and some other magnets set the film's thinning and inner displacements and each slab's far face, which DFT holds as they are. r²SCAN+rVV10 in our DFT code (PAW, 480 eV, dipole correction) relaxed up to 6 Å on each side of the interface, and the same atoms of each slab alone, for up to three pairs of endings. The values are those of the pair with the highest work of separation less the cost of its two cuts, which is the potential's less what the bare slabs gain in DFT.", "check_against_measurements": {"summary": "The works were compared with published values for 30 pairs. The 6 pairs of solid elements, whose values rest on estimated surface energies, were 0.27 J/m² off (root mean square), but the 24 of a metal on a carbide, nitride or boride, mostly measured as liquid drops and then raised by 28% (the median by which the solid metals' calculated surface energies exceed their liquids' measured surface tensions), were 1.3 J/m² too high on average, and their differences hardly beat predicting none (1.15 against 1.26 J/m²). The work functions of 41 faces, nearly all of elements, were 0.31 eV off, and 0.11 eV too low on average. Works between other compounds, and the distance, are unchecked. About a fifth of the library was added after this comparison: most of its magnets, ordered alloys and semimetals, every crystal of over 24 atoms, and those with Pr, Nd or a noble gas.", "properties": {"work of separation": {"bar": "missed, with an error in a change of 1.18 J/m², against a bar of 0.45 and 1.44 for predicting no change", "least_change_taken_as_resolved": "1.45 J/m²"}, "contact potential": {"bar": "missed, with an error in a change of 0.41 eV, against a bar of 0.30 and 0.82 for predicting no change", "least_change_taken_as_resolved": "0.45 eV"}}}, "warnings": ["Only those faces of Pd₂₀Te₇ that have small cells were tried, so it may have one of lower energy.", "Nothing tests how far the two crystals would react in time, or whether this interface could be grown. Other faces, endings or oxygen contents can give very different values."], "substrate": {"formula": "YPt3", "space_group": "Pm-3m", "lattice_lengths_A": [4.088, 4.088, 4.088], "face": "(111)", "cells_in_the_ending": 1, "outer_planes_before_relaxing": "YPt₃, YPt₃ at 2.4 Å", "on_the_relaxed_bare_face": "each element's outermost atom lies at a depth of 0.0 Å for Y and 0.2 Å for Pt", "bare_work_function_eV": 4.38}, "film": {"formula": "Pd20Te7", "space_group": "R-3", "lattice_lengths_A": [11.879, 11.879, 11.262], "face": "(10-11)", "cells_in_the_ending": 1, "outer_planes_before_relaxing": "Pd₂, Pd₂Te at 0.6 Å, Pd at 0.8 Å, Pd at 1.2 Å", "on_the_relaxed_bare_face": "each element's outermost atom lies at a depth of 0.0 Å for Te and 0.2 Å for Pd", "note": "The lattice lengths are the unstrained crystal's, and the bare levels the strained film's.", "bare_work_function_eV": 4.87}, "fit": "2 cells of Pd₂₀Te₇(10-11) on 4 of YPt₃(111), with [10-1-2] along [1-21], in 115.8 Å² and 188 atoms; the film is strained by −1.5% and −2.7% in the plane and +3.0% along its normal", "values": {"work_of_separation_J_per_m2": 2.74, "shortest_distance_across_A": 2.61, "contact_potential_eV": 0.49}, "standard_errors": {"work_of_separation_J_per_m2": 0.04, "contact_potential_eV": 0.02, "shortest_distance_across_A": 0.01}, "definitions": {"work_of_separation_J_per_m2": "The energy to part the interface into two relaxed slabs, with the film still strained.", "shortest_distance_across_A": "The shortest distance between an atom of the substrate and one of the film.", "contact_potential_eV": "The film's work function less the substrate's, on the bare faces that join.", "standard_errors": "Rough allowances for tied endings, a field in a slab, charge in r²SCAN's bands or a semimetal's gap on the k-mesh. They aren't statistical, and leave out the method's own error."}, "search": ["the learned potential PET-MAD, with D3's dispersion, relaxed 48 placings of 3 pairs of endings, and has a work of separation of 2.88 J/m² for this one", "YPt₃ ends, before relaxing and in one cell of its face, in YPt₃, YPt₃ at 2.4 Å", "Pd₂₀Te₇ ends, before relaxing and in one cell of its face, in Pd₂, Pd₂Te at 0.6 Å, Pd at 0.8 Å, Pd at 1.2 Å"], "other_endings": ["in the same DFT with Pd₂₀Te₇ ending in Pd₄Te, PdTe at 1.1 Å, Pd₂ at 1.8 Å, Pd₂Te at 2.4 Å, which ranks 0.05 J/m² behind: contact potential +0.45 eV and work of separation 2.65 J/m², with a bare work function of 4.83 eV for Pd₂₀Te₇ and Pd–Pt nearest across (its joined cell's furthest atom, of Pd, moved 1.50 Å; less sure, for a rearranged joined cell)", "in the same DFT with Pd₂₀Te₇ ending in PdTe, Pd₄Te at 1.1 Å, PdTe at 2.1 Å, Pd₂ at 2.8 Å, which ranks 0.31 J/m² behind: contact potential +0.45 eV and work of separation 2.40 J/m², with a bare work function of 4.83 eV for Pd₂₀Te₇ and Te–Pt nearest across (its joined cell's furthest atom, of Pd, moved 0.87 Å)", "another pair of endings ties with the first, in this ranking or in the potential's alone, so its values could have come first"], "bonding": "shortest distance across 2.61 Å (Pd–Pt, the film's atom first); contacts within 1.17 times their covalent radii and 0.7 Å of both atoms' shortest: Pd–Pt 21.6 per nm² at 2.61–3.08 Å, Pd–Y 7.8 per nm² at 2.81–3.42 Å, Te–Pt 2.6 per nm² at 2.83–2.92 Å, Te–Y 1.7 per nm² at 3.12–3.17 Å", "structure": {"cell_A": [[0.0, 10.014, 0.0], [-11.563, 0.0, 0.0], [0.0, 0.0, 40.32]], "symbols": "Y Pt Pt Pt Y Pt Pt Pt Y Pt Pt Pt Y Pt Pt Pt Y Pt Pt Pt Y Pt Pt Pt Y Pt Pt Pt Y Pt Pt Pt Y Pt Pt Pt Y Pt Pt Pt Y Pt Pt Pt Y Pt Pt Pt Y Pt Pt Pt Y Pt Pt Pt Y Pt Pt Pt Y Pt Pt Pt Y Pt Pt Pt Y Pt Pt Pt Y Pt Pt Pt Y Pt Pt Pt Pd Te Pd Pd Te Pd Pd Te Pd Pd Pd Te Pd Pd Pd Pd Te Pd Pd Te Pd Pd Pd Pd Te Pd Pd Pd Te Pd Pd Te Pd Pd Te Pd Pd Pd Te Pd Pd Pd Pd Te Pd Pd Te Pd Pd Pd Pd Te Pd Pd Pd Te Pd Pd Te Pd Pd Te Pd Pd Pd Te Pd Pd Pd Pd Te Pd Pd Te Pd Pd Pd Pd Te Pd Pd Pd Te Pd Pd Te Pd Pd Te Pd Pd Pd Te Pd Pd Pd Pd Te Pd Pd Te Pd Pd Pd Pd Te Pd Pd", "substrate_atoms": 80, "positions_from_the_learned_potential_A": [[-5.78, 3.34, 7.04], [-1.43, 0.83, 7.26], [-2.89, 3.36, 7.27], [-4.35, 0.83, 7.26], [-5.78, 0.0, 9.58], [-4.36, 2.52, 9.57], [-2.89, 9.99, 9.57], [-7.21, 2.52, 9.57], [-2.89, 1.67, 11.92], [-7.23, 4.17, 11.92], [-5.78, 1.67, 11.92], [-4.34, 4.17, 11.92], [-5.78, 3.35, 14.33], [-1.41, 0.83, 14.29], [-2.91, 3.35, 14.31], [-4.34, 0.84, 14.25], [-5.75, 9.95, 16.59], [-4.32, 2.49, 16.68], [-2.86, 0.1, 16.54], [-7.27, 2.41, 16.59], [-8.68, 8.35, 7.04], [-4.33, 5.84, 7.26], [-5.78, 8.36, 7.27], [-7.24, 5.84, 7.26], [-8.67, 5.01, 9.58], [-7.25, 7.52, 9.57], [-5.78, 4.99, 9.57], [-10.1, 7.53, 9.57], [-5.78, 6.68, 11.92], [-10.12, 9.18, 11.92], [-8.67, 6.68, 11.92], [-7.23, 9.18, 11.92], [-8.68, 8.35, 14.32], [-4.32, 5.82, 14.25], [-5.79, 8.35, 14.22], [-7.21, 5.87, 14.22], [-8.64, 4.99, 16.46], [-7.27, 7.51, 16.72], [-5.81, 5.12, 16.69], [-10.21, 7.46, 16.61], [-0.0, 3.34, 7.04], [-7.22, 0.83, 7.26], [-8.67, 3.36, 7.27], [-10.13, 0.83, 7.26], [-11.56, 0.0, 9.58], [-10.14, 2.52, 9.57], [-8.67, 9.99, 9.57], [-1.43, 2.52, 9.57], [-8.67, 1.67, 11.92], [-1.45, 4.17, 11.92], [-11.56, 1.67, 11.92], [-10.12, 4.17, 11.92], [-0.02, 3.33, 14.29], [-7.22, 0.83, 14.26], [-8.67, 3.32, 14.19], [-10.15, 0.79, 14.28], [-11.54, 10.0, 16.98], [-10.03, 2.41, 16.49], [-8.64, 10.0, 16.69], [-1.52, 2.51, 16.64], [-2.89, 8.35, 7.04], [-10.11, 5.84, 7.26], [-0.0, 8.36, 7.27], [-1.46, 5.84, 7.26], [-2.89, 5.01, 9.58], [-1.46, 7.52, 9.57], [-0.0, 4.99, 9.57], [-4.32, 7.53, 9.57], [0.0, 6.68, 11.92], [-4.34, 9.18, 11.92], [-2.89, 6.68, 11.92], [-1.45, 9.18, 11.92], [-2.86, 8.36, 14.23], [-10.14, 5.84, 14.24], [-11.55, 8.37, 14.3], [-1.48, 5.82, 14.28], [-2.94, 5.03, 16.82], [-1.44, 7.47, 16.57], [-0.02, 4.99, 16.61], [-4.35, 7.47, 16.43], [-9.75, 3.96, 32.84], [-0.58, 3.03, 33.28], [-10.39, 1.27, 32.23], [-8.36, 9.36, 32.17], [-7.77, 2.18, 32.4], [-7.17, 4.88, 32.11], [-5.13, 3.16, 32.0], [-9.28, 6.26, 31.54], [-5.98, 0.44, 31.18], [-9.82, 3.59, 30.22], [-0.83, 2.6, 30.64], [-5.33, 5.12, 30.05], [-3.46, 3.24, 29.64], [-8.62, 1.06, 29.93], [-6.62, 2.9, 29.6], [-7.91, 5.51, 29.35], [-6.88, 9.43, 28.73], [-10.54, 5.97, 28.61], [-10.92, 1.81, 28.08], [-8.72, 3.36, 27.96], [-7.81, 7.33, 27.38], [-9.05, 9.91, 27.09], [-6.96, 1.73, 26.93], [-6.44, 4.51, 26.96], [-4.51, 2.65, 26.57], [-9.15, 5.16, 26.16], [-0.25, 4.18, 26.1], [-9.54, 2.36, 25.63], [-6.25, 6.58, 25.36], [-4.64, 4.66, 24.57], [-8.42, 7.75, 24.5], [-7.79, 0.5, 24.44], [-7.17, 3.27, 24.39], [-5.17, 1.35, 24.32], [-9.28, 4.5, 23.42], [-0.25, 3.65, 23.34], [-9.48, 1.89, 22.73], [-6.72, 5.8, 22.91], [-5.35, 3.36, 22.37], [-9.28, 6.52, 21.62], [-2.89, 4.27, 22.1], [-6.58, 1.09, 21.83], [-7.65, 3.77, 21.17], [-6.88, 7.59, 20.99], [-10.45, 4.08, 20.98], [-5.18, 5.25, 20.56], [-8.74, 1.33, 20.18], [-7.58, 5.78, 19.08], [-3.26, 3.43, 19.3], [-6.93, 9.77, 19.16], [-6.07, 3.41, 18.78], [-10.21, 5.95, 19.03], [-8.88, 3.44, 18.74], [-11.41, 2.51, 18.72], [-3.97, 8.97, 32.84], [-6.36, 8.03, 33.28], [-4.61, 6.28, 32.23], [-2.58, 4.35, 32.17], [-1.99, 7.19, 32.4], [-1.39, 9.88, 32.11], [-10.91, 8.17, 32.0], [-3.5, 1.26, 31.54], [-0.2, 5.45, 31.18], [-4.04, 8.6, 30.22], [-6.61, 7.61, 30.64], [-11.11, 0.11, 30.05], [-9.25, 8.24, 29.64], [-2.83, 6.06, 29.93], [-0.84, 7.9, 29.6], [-2.13, 0.5, 29.35], [-1.1, 4.43, 28.73], [-4.76, 0.96, 28.61], [-5.14, 6.82, 28.08], [-2.93, 8.37, 27.96], [-2.03, 2.33, 27.38], [-3.27, 4.91, 27.09], [-1.17, 6.74, 26.93], [-0.66, 9.52, 26.96], [-10.29, 7.66, 26.57], [-3.37, 0.16, 26.16], [-6.03, 9.19, 26.1], [-3.76, 7.37, 25.63], [-0.47, 1.57, 25.36], [-10.42, 9.66, 24.57], [-2.64, 2.74, 24.5], [-2.01, 5.51, 24.44], [-1.39, 8.28, 24.39], [-10.95, 6.35, 24.32], [-3.52, 9.46, 23.47], [-6.04, 8.64, 23.32], [-3.78, 6.89, 22.74], [-0.77, 0.85, 22.84], [-11.14, 8.42, 22.29], [-3.46, 1.49, 21.79], [-8.68, 9.26, 22.0], [-0.79, 6.13, 21.87], [-1.97, 8.87, 21.26], [-1.14, 2.62, 20.94], [-4.69, 9.13, 20.89], [-11.07, 0.2, 20.3], [-2.91, 6.46, 20.2], [-2.0, 0.81, 19.15], [-9.24, 8.48, 18.97], [-1.05, 4.97, 19.19], [-0.44, 7.9, 19.11], [-4.64, 1.19, 19.2], [-3.06, 8.44, 18.6], [-5.49, 7.39, 18.8]], "relaxed_positions_A": [[-5.78, 3.34, 7.04], [-1.43, 0.83, 7.26], [-2.89, 3.36, 7.27], [-4.35, 0.83, 7.26], [-5.78, 0.0, 9.58], [-4.36, 2.52, 9.57], [-2.89, 9.99, 9.57], [-7.21, 2.52, 9.57], [-2.89, 1.67, 11.92], [-7.23, 4.17, 11.92], [-5.78, 1.67, 11.92], [-4.34, 4.17, 11.92], [-5.78, 3.36, 14.32], [-1.42, 0.83, 14.3], [-2.91, 3.35, 14.32], [-4.33, 0.85, 14.25], [-5.77, 9.96, 16.56], [-4.33, 2.49, 16.67], [-2.87, 0.09, 16.56], [-7.27, 2.44, 16.58], [-8.68, 8.35, 7.04], [-4.33, 5.84, 7.26], [-5.78, 8.36, 7.27], [-7.24, 5.84, 7.26], [-8.67, 5.01, 9.58], [-7.25, 7.52, 9.57], [-5.78, 4.99, 9.57], [-10.1, 7.53, 9.57], [-5.78, 6.68, 11.92], [-10.12, 9.18, 11.92], [-8.67, 6.68, 11.92], [-7.23, 9.18, 11.92], [-8.68, 8.36, 14.31], [-4.32, 5.83, 14.26], [-5.8, 8.35, 14.23], [-7.2, 5.87, 14.22], [-8.65, 5.01, 16.44], [-7.28, 7.54, 16.73], [-5.82, 5.16, 16.67], [-10.21, 7.48, 16.59], [-0.0, 3.34, 7.04], [-7.22, 0.83, 7.26], [-8.67, 3.36, 7.27], [-10.13, 0.83, 7.26], [-11.56, 0.0, 9.58], [-10.14, 2.52, 9.57], [-8.67, 9.99, 9.57], [-1.43, 2.52, 9.57], [-8.67, 1.67, 11.92], [-1.45, 4.17, 11.92], [-11.56, 1.67, 11.92], [-10.12, 4.17, 11.92], [-0.02, 3.32, 14.3], [-7.22, 0.84, 14.25], [-8.67, 3.32, 14.19], [-10.15, 0.8, 14.29], [-11.54, 10.02, 16.93], [-10.0, 2.42, 16.5], [-8.64, 10.0, 16.66], [-1.55, 2.5, 16.68], [-2.89, 8.35, 7.04], [-10.11, 5.84, 7.26], [-0.0, 8.36, 7.27], [-1.46, 5.84, 7.26], [-2.89, 5.01, 9.58], [-1.46, 7.52, 9.57], [-0.0, 4.99, 9.57], [-4.32, 7.53, 9.57], [0.0, 6.68, 11.92], [-4.34, 9.18, 11.92], [-2.89, 6.68, 11.92], [-1.45, 9.18, 11.92], [-2.86, 8.37, 14.23], [-10.15, 5.85, 14.22], [-11.55, 8.37, 14.3], [-1.46, 5.81, 14.29], [-2.94, 5.03, 16.78], [-1.45, 7.49, 16.57], [-0.02, 5.02, 16.62], [-4.33, 7.5, 16.43], [-9.74, 3.96, 32.84], [-0.57, 3.03, 33.29], [-10.37, 1.27, 32.24], [-8.35, 9.36, 32.17], [-7.76, 2.18, 32.4], [-7.16, 4.87, 32.12], [-5.12, 3.16, 32.01], [-9.27, 6.26, 31.54], [-5.97, 0.44, 31.19], [-9.81, 3.59, 30.22], [-0.81, 2.6, 30.64], [-5.32, 5.12, 30.06], [-3.45, 3.24, 29.64], [-8.6, 1.05, 29.93], [-6.61, 2.89, 29.61], [-7.89, 5.5, 29.35], [-6.87, 9.43, 28.73], [-10.53, 5.97, 28.61], [-10.91, 1.81, 28.08], [-8.7, 3.36, 27.96], [-7.8, 7.33, 27.39], [-9.03, 9.91, 27.09], [-6.94, 1.73, 26.94], [-6.43, 4.51, 26.97], [-4.5, 2.65, 26.58], [-9.14, 5.16, 26.16], [-0.24, 4.18, 26.11], [-9.53, 2.36, 25.64], [-6.24, 6.57, 25.36], [-4.62, 4.65, 24.57], [-8.41, 7.74, 24.5], [-7.78, 0.5, 24.45], [-7.15, 3.27, 24.39], [-5.15, 1.34, 24.32], [-9.27, 4.47, 23.45], [-0.22, 3.58, 23.34], [-9.46, 1.87, 22.7], [-6.74, 5.77, 22.92], [-5.35, 3.32, 22.37], [-9.23, 6.49, 21.65], [-2.9, 4.21, 22.08], [-6.64, 1.05, 21.89], [-7.65, 3.75, 21.15], [-6.85, 7.56, 20.98], [-10.44, 4.09, 20.97], [-5.2, 5.24, 20.6], [-8.71, 1.28, 20.13], [-7.6, 5.8, 19.05], [-3.28, 3.45, 19.27], [-6.88, 9.72, 19.13], [-6.06, 3.45, 18.74], [-10.22, 5.94, 19.03], [-8.85, 3.42, 18.75], [-11.39, 2.51, 18.71], [-3.96, 8.97, 32.84], [-6.35, 8.03, 33.29], [-4.59, 6.28, 32.24], [-2.56, 4.35, 32.17], [-1.98, 7.18, 32.4], [-1.38, 9.88, 32.12], [-10.9, 8.16, 32.01], [-3.49, 1.25, 31.54], [-0.19, 5.45, 31.19], [-4.03, 8.6, 30.22], [-6.59, 7.61, 30.64], [-11.1, 0.11, 30.06], [-9.23, 8.24, 29.64], [-2.82, 6.06, 29.93], [-0.83, 7.9, 29.61], [-2.11, 0.5, 29.35], [-1.09, 4.42, 28.73], [-4.74, 0.96, 28.61], [-5.12, 6.82, 28.08], [-2.92, 8.37, 27.96], [-2.02, 2.32, 27.39], [-3.25, 4.91, 27.09], [-1.16, 6.73, 26.94], [-0.65, 9.52, 26.97], [-10.28, 7.66, 26.58], [-3.36, 0.16, 26.16], [-6.02, 9.19, 26.11], [-3.75, 7.37, 25.64], [-0.46, 1.57, 25.36], [-10.41, 9.66, 24.57], [-2.62, 2.74, 24.5], [-2.0, 5.5, 24.45], [-1.37, 8.27, 24.39], [-10.93, 6.35, 24.32], [-3.52, 9.42, 23.48], [-6.02, 8.59, 23.32], [-3.79, 6.84, 22.73], [-0.76, 0.8, 22.83], [-11.15, 8.37, 22.28], [-3.41, 1.47, 21.83], [-8.71, 9.21, 21.96], [-0.84, 6.08, 21.91], [-1.99, 8.8, 21.25], [-1.11, 2.6, 20.94], [-4.71, 9.17, 20.9], [-11.04, 0.19, 20.3], [-2.93, 6.42, 20.18], [-1.96, 0.78, 19.16], [-9.21, 8.46, 18.94], [-1.06, 4.97, 19.19], [-0.41, 7.92, 19.08], [-4.62, 1.2, 19.18], [-3.05, 8.42, 18.61], [-5.46, 7.3, 18.79]], "largest_force_eV_per_A": 0.024}, "run_times": ["structure search with the learned potential PET-MAD and D3 (188 atoms): 538 s on 16 vCPUs (AMD EPYC).", "r²SCAN+rVV10 relaxation of a slab in our DFT code, 7 runs (80 to 188 atoms): 60 to 1,414 s each on 16 vCPUs (AMD EPYC, Intel Xeon).", "r²SCAN+rVV10 single point of a slab in our DFT code, 3 runs (188 atoms): 410 to 754 s each on 60 vCPUs (AMD EPYC, Intel Xeon).", "r²SCAN+rVV10 single point of a slab in our DFT code, 4 runs (80 to 108 atoms): 50 to 692 s each on 16 vCPUs (AMD EPYC, Intel Xeon)."]}